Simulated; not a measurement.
{"film": "amorphous SiOCN with 11% H", "gas": "HCl", "bond": "Si–O", "reaction": "Si–O + HCl → Si–Cl + H–O", "method": "Plane-wave PAW DFT in VASP 6.6.1, at Γ, in fixed periodic cells with one molecule and no spin. The learned potential PET-MAD, with D3(BJ), proposed paths from each bond's roomiest sides, chose the bonds that DFT repeats, and chose the optimiser's steps. r²SCAN+rVV10 converged every minimum and saddle on its own forces at 400 eV, and relaxed down both sides of each saddle. Vibrations, and the energies that an outcome or a doubt quotes, are also at those settings. The other energies are single points at those structures, at 600 eV and with harder PAW datasets for most non-metals, in r²SCAN+rVV10, r²SCAN, rev-vdW-DF2 and PBE0-D3(BJ), of which the last three may prefer other structures. The top and the products were also tried as a triplet and with opposed spins, in r²SCAN+rVV10.", "cells": "The film is modelled by 5 periodic cells, with no surface, which were chosen from 12 for a low energy and a wide gap. Each was built from chosen groups, with no dangling bond, by Wooten, Winer and Weaire's bond switching on our own rough springs, at a chosen 2.25 g/cm³, so its chemistry is assumed, and a deposited film has more defects. The learned potential PET-MAD-S 1.6 then relaxed each, with or without a brief anneal, and kept whichever of 40 or more local disturbances lowered it, and r²SCAN+rVV10 relaxed it to zero stress. This record uses 3 of them, with their atoms relaxed again in VASP.", "atoms_in_a_cell": {"Si": 40, "O": 40, "N": 18, "C": 10, "H": 14}, "check_against_measurements": "These reactions missed our check against the literature, which is thin, and covers only H₂O and H₂ at Si–O, Ge–O, Si–Si and Si–N. With zero-point energies, r²SCAN+rVV10's lowest energies of reaction were 0.5 to 1.6 eV under four measured enthalpies, in silica, a sodium silicate and amorphous silicon, with one sign right. That mean error of 1.1 eV, or 530% of their size, misses both our first mark of 35% and the looser 0.3 eV that replaced it. Looking afterwards, we found each measured value between our lowest and typical ones, so these quickly made cells' most strained bonds are probably weaker than those that such measurements see. Only two of three measured orders were right, as H₂ came out harder to free from silicon than from its nitride. Two barriers met their mark of 25% on average, which says little: H₂'s release from silicon was 36% too high, and SiO₂'s typical barrier for H₂O matched a value that a model only extrapolates from the growth of cracks.", "known_errors": "In 14 such reactions of small molecules, all four functionals put the top too low against CCSD(T), by 0.16 to 0.23 eV on average (12 to 18%). So their agreement doesn't bound the error, and a rate may be 10³ to 10⁴ times too high at 25 °C, though tunnelling would raise the true one. Their energies of reaction were 0.03 to 0.05 eV off (4 to 8%). At 26 bonds in films, none of them a sulphide or selenide, our second DFT code agreed in r²SCAN+rVV10 to about 0.01 eV (1 to 2%). So did a 2×2×2 mesh, but for In₂O₃ and silicon's Si–Si, where it was 0.05 to 0.08 eV higher (3 to 13%). The search can miss the molecule's lowest pose near a bond, which leaves a barrier too low. The rest is by the learned potential. In a cell twice as wide, tops moved by 0.05 eV on average (3%) and products by 0.08 eV (13%), mostly down. The choice of random bonds leaves a typical value unsure by about 0.2 eV (11% of a top, and 27% of an energy of reaction), and a lowest value depends on these cells' few most strained bonds. In eight cases of silicon's compounds with no metal, a search with twice the effort moved no lowest or median top or energy of reaction by over 0.07 eV (7% of their mean size).", "definitions": "The molecule H–Y splits across one of the film's bonds M–X, to give M–Y and X–H. Here M is Si, X is O, and Y is the molecule's Cl. Energies over the free gas include the strain of making room in a cell of fixed volume, which a surface would spare, and which can outweigh the bonds' own energies in a dense film or for a large molecule. The molecule reacts alone, inside the film. A second molecule, a surface, a charge or a radical can lower the barrier greatly. Other reactions, as where H goes to an atom that isn't bonded to M, weren't searched, and may be easier or end lower. These products too may lie lower once they have moved further apart. The top is the path's highest saddle, and the barrier counts from the lowest minimum found before it, which is usually the intact molecule near the bond or bound to M. Its way through the film to that minimum isn't included, and may be the slower step. The potential also proposed other forms of the molecule and of the products near the path's two ends, and the ways between those and the path weren't followed. The energy of reaction is that of the products' lowest form found. Where the film relaxed lower once the gas was taken away, energies count from that. Rates are for one bond, by harmonic transition-state theory, with no tunnelling or back reaction. Only the molecule, M, X and X's own H vibrate, none more softly than 60 cm⁻¹. A prefactor goes with the barrier as given, and so holds the zero-point term. The rate at 1 bar is the rate once there times the chance that a molecule is there, in equilibrium with an ideal gas, and free energies have each gas at 1 bar. The film needn't last at these temperatures.", "search": "The cells have 240 such bonds. The potential searched 24 at random, and 24 more whose tops or products were their cell's lowest in a quicker look at the rest. At the random ones it found a saddle at 14 and products that didn't last at 10. Those counts aren't DFT's.", "summary_eV": {"the lowest top over the free gas": {"r²SCAN+rVV10": 0.35, "r²SCAN": 0.65, "rev-vdW-DF2": 0.38, "PBE0-D3(BJ)": 0.41}, "the barrier at the bond with the lowest top": {"r²SCAN+rVV10": 0.89, "r²SCAN": 0.93, "rev-vdW-DF2": 0.92, "PBE0-D3(BJ)": 0.97}, "the lowest energy of reaction": {"r²SCAN+rVV10": -0.39, "r²SCAN": -0.09, "rev-vdW-DF2": -0.31, "PBE0-D3(BJ)": -0.35}, "a typical top over the free gas": {"r²SCAN+rVV10": 1.81, "r²SCAN": 2.12, "rev-vdW-DF2": 1.77, "PBE0-D3(BJ)": 1.79, "note": "It's over 3 bonds. The potential found a path of this reaction's own at only 14 of 24 random bonds. M and X stay bonded at 2 of them. A doubt at one of them: The path's stretches weren't all joined by saddles' own descents, so it may have a further hump."}, "a typical barrier": {"r²SCAN+rVV10": 1.99, "r²SCAN": 2.02, "rev-vdW-DF2": 1.86, "PBE0-D3(BJ)": 1.98, "note": "It's over 3 bonds. The potential found a path of this reaction's own at only 14 of 24 random bonds. M and X stay bonded at 2 of them. A doubt at one of them: The path's stretches weren't all joined by saddles' own descents, so it may have a further hump."}, "a typical energy of reaction": {"r²SCAN+rVV10": 1.66, "r²SCAN": 1.97, "rev-vdW-DF2": 1.61, "PBE0-D3(BJ)": 1.62, "note": "It's over 3 bonds. The potential found a path of this reaction's own at only 14 of 24 random bonds. M and X stay bonded at 2 of them."}}, "methods_agree_on": {"the sign of the lowest energy of reaction": true, "the sign of a typical energy of reaction": true, "the order of the bonds' tops": true, "the order of their energies of reaction": true}, "bonds": [{"cell": 1, "atoms_M_and_X": [3, 61], "chosen_for": "being typical", "outcome": "The path has one saddle. With the rest of the film held, the reacting atoms have no unstable vibration at the top, so their softest stands in for it, and any rate is rougher. M and X stay bonded in the products.", "over_the_free_gas_and_the_bare_film_eV": {"before the top": {"r²SCAN+rVV10": -0.21, "r²SCAN": 0.06, "rev-vdW-DF2": -0.14, "PBE0-D3(BJ)": -0.22}, "top": {"r²SCAN+rVV10": 1.8, "r²SCAN": 2.12, "rev-vdW-DF2": 1.8, "PBE0-D3(BJ)": 1.8}, "products": {"r²SCAN+rVV10": 1.44, "r²SCAN": 1.76, "rev-vdW-DF2": 1.45, "PBE0-D3(BJ)": 1.37}}, "barrier_eV": {"r²SCAN+rVV10": 2.01, "r²SCAN": 2.06, "rev-vdW-DF2": 1.94, "PBE0-D3(BJ)": 2.02}, "r²SCAN+rVV10": {"zero-point_energies_to_add_eV": {"before the top": 0.06, "top": 0.11, "products": 0.13}, "bare_film": {"M's_neighbours_Å": "O 1.62, O 1.62, O 1.63, N 1.73", "X's_neighbours_Å": "Si 1.62, Si 1.64", "angles_at_X_from_M_degrees": [120], "distances_Å": {"M–X": 1.62}, "Bader_charges": {"M": 3.21, "X": -1.64}, "gap_at_Γ_eV": {"r²SCAN+rVV10": 4.89, "PBE0-D3(BJ)": 6.67}}, "before the top": {"distances_Å": {"M–X": 1.62, "M–Y": 4.21, "Y–H": 1.3, "X–H": 2.92}, "Bader_charges": {"M": 3.21, "X": -1.64, "Y": -0.39, "H": 0.38}, "Y's_neighbours_Å": "H 1.30", "gap_at_Γ_eV": {"r²SCAN+rVV10": 4.89, "PBE0-D3(BJ)": 6.68}}, "top": {"distances_Å": {"M–X": 1.78, "M–Y": 2.8, "Y–H": 3.57, "X–H": 0.98}, "Bader_charges": {"M": 3.18, "X": -1.54, "Y": -0.74, "H": 0.69}, "gap_at_Γ_eV": {"r²SCAN+rVV10": 3.99, "PBE0-D3(BJ)": 5.7}}, "products": {"distances_Å": {"M–X": 1.8, "M–Y": 2.21, "Y–H": 3.62, "X–H": 0.99}, "Bader_charges": {"M": 3.17, "X": -1.54, "Y": -0.74, "H": 0.69}, "Y's_neighbours_Å": "Si 2.21", "gap_at_Γ_eV": {"r²SCAN+rVV10": 4.73, "PBE0-D3(BJ)": 6.53}}, "atoms_about_M_at_the_top_Å": "Si(M) 0.00 0.00 0.00; O 1.05 -1.19 0.15; O -1.53 0.48 -0.06; N 0.71 0.84 -1.38; O(X) 0.41 1.04 1.39; H(H) 0.36 0.63 2.28; Cl(Y) -1.25 -2.29 1.00; Si 0.39 0.19 -2.94; Si 0.06 2.77 1.32; O 2.62 -0.53 2.02; H -1.66 -1.16 2.72; N -1.66 2.88 1.07; C 1.13 3.33 -0.04; N -2.44 -0.62 3.12; O -0.67 1.20 4.03; N 0.57 3.38 2.82; H -3.86 -2.78 0.97; Si 0.02 2.64 4.33", "rates": {"25 °C": {"log10_prefactor_per_s": 11.4, "log10_rate_once_there_per_s": -22.6, "log10_rate_at_1_bar_per_s": -26.9, "its_range_over_the_methods": [-32.2, -26.9], "free_energy_of_reaction_eV": 2.02}, "400 °C": {"log10_prefactor_per_s": 11.9, "log10_rate_once_there_per_s": -3.1, "log10_rate_at_1_bar_per_s": -8.9, "its_range_over_the_methods": [-11.3, -8.9], "free_energy_of_reaction_eV": 2.61}, "900 °C": {"log10_prefactor_per_s": 12.1, "log10_rate_once_there_per_s": 3.4, "log10_rate_at_1_bar_per_s": -2.7, "its_range_over_the_methods": [-4.0, -2.7], "free_energy_of_reaction_eV": 3.37}}}, "doubts": ["Some of these results are doubtful; see the notes after them."], "notes_on_the_results": {"doubts": ["The path's stretches weren't all joined by saddles' own descents, so it may have a further hump."]}}, {"cell": 1, "atoms_M_and_X": [26, 65], "chosen_for": "being typical", "no_result": "r²SCAN+rVV10 gave no result here. The products fell back."}, {"cell": 1, "atoms_M_and_X": [34, 67], "chosen_for": "being typical", "outcome": "The path has one saddle. M and X stay bonded in the products.", "over_the_free_gas_and_the_bare_film_eV": {"before the top": {"r²SCAN+rVV10": -0.21, "r²SCAN": 0.06, "rev-vdW-DF2": -0.14, "PBE0-D3(BJ)": -0.22}, "top": {"r²SCAN+rVV10": 1.57, "r²SCAN": 1.87, "rev-vdW-DF2": 1.54, "PBE0-D3(BJ)": 1.57}, "products": {"r²SCAN+rVV10": 1.53, "r²SCAN": 1.83, "rev-vdW-DF2": 1.45, "PBE0-D3(BJ)": 1.54}}, "barrier_eV": {"r²SCAN+rVV10": 1.78, "r²SCAN": 1.82, "rev-vdW-DF2": 1.68, "PBE0-D3(BJ)": 1.8}, "r²SCAN+rVV10": {"zero-point_energies_to_add_eV": {"before the top": 0.06, "top": 0.11, "products": 0.13}, "top's_imaginary_wavenumber_with_the_rest_of_the_film_held_per_cm": 212, "bare_film": {"M's_neighbours_Å": "O 1.60, O 1.62, O 1.64, O 1.64", "X's_neighbours_Å": "Si 1.60, Si 1.63", "angles_at_X_from_M_degrees": [142], "distances_Å": {"M–X": 1.6}, "Bader_charges": {"M": 3.25, "X": -1.63}, "gap_at_Γ_eV": {"r²SCAN+rVV10": 4.89, "PBE0-D3(BJ)": 6.67}}, "before the top": {"distances_Å": {"M–X": 1.62, "M–Y": 4.09, "Y–H": 1.3, "X–H": 1.75}, "Bader_charges": {"M": 3.25, "X": -1.62, "Y": -0.39, "H": 0.38}, "Y's_neighbours_Å": "H 1.30", "gap_at_Γ_eV": {"r²SCAN+rVV10": 4.89, "PBE0-D3(BJ)": 6.68}}, "top": {"distances_Å": {"M–X": 1.79, "M–Y": 2.3, "Y–H": 2.09, "X–H": 1.01}, "Bader_charges": {"M": 3.2, "X": -1.55, "Y": -0.74, "H": 0.68}, "gap_at_Γ_eV": {"r²SCAN+rVV10": 4.78, "PBE0-D3(BJ)": 6.57}}, "products": {"distances_Å": {"M–X": 1.8, "M–Y": 2.24, "Y–H": 2.5, "X–H": 1.03}, "Bader_charges": {"M": 3.2, "X": -1.56, "Y": -0.75, "H": 0.68}, "Y's_neighbours_Å": "Si 2.24", "gap_at_Γ_eV": {"r²SCAN+rVV10": 4.79, "PBE0-D3(BJ)": 6.59}}, "atoms_about_M_at_the_top_Å": "Si(M) 0.00 0.00 0.00; O 0.79 -0.41 1.38; O -0.25 1.64 -0.06; O 1.29 -0.16 -1.10; O(X) -1.04 -0.74 -1.26; H(H) -1.92 -0.47 -0.86; Cl(Y) -1.82 -0.74 1.21; Si 2.25 0.18 1.66; Si 0.79 2.82 0.44; Si -1.36 -2.03 -2.32; O -3.12 0.73 -1.49; O -1.26 -3.45 -1.57; N -0.31 -1.71 -3.62; O -2.96 -1.67 -2.55; Si -3.57 -0.17 -2.79; O -4.30 0.90 1.31", "rates": {"25 °C": {"log10_prefactor_per_s": 11.2, "log10_rate_once_there_per_s": -18.9, "log10_rate_at_1_bar_per_s": -23.2, "its_range_over_the_methods": [-28.3, -22.6], "free_energy_of_reaction_eV": 2.09}, "400 °C": {"log10_prefactor_per_s": 11.7, "log10_rate_once_there_per_s": -1.6, "log10_rate_at_1_bar_per_s": -7.4, "its_range_over_the_methods": [-9.7, -7.2], "free_energy_of_reaction_eV": 2.68}, "900 °C": {"log10_prefactor_per_s": 11.8, "log10_rate_once_there_per_s": 4.2, "log10_rate_at_1_bar_per_s": -1.9, "its_range_over_the_methods": [-3.2, -1.8], "free_energy_of_reaction_eV": 3.45}}}}, {"cell": 2, "atoms_M_and_X": [20, 76], "chosen_for": "being typical", "outcome": "The path has 2 saddles. With the rest of the film held, the reacting atoms have no unstable vibration at the top, so their softest stands in for it, and any rate is rougher.", "over_the_free_gas_and_the_bare_film_eV": {"before the top": {"r²SCAN+rVV10": -0.11, "r²SCAN": 0.18, "rev-vdW-DF2": -0.01, "PBE0-D3(BJ)": -0.12}, "top": {"r²SCAN+rVV10": 2.06, "r²SCAN": 2.37, "rev-vdW-DF2": 1.97, "PBE0-D3(BJ)": 2.0}, "products": {"r²SCAN+rVV10": 2.01, "r²SCAN": 2.33, "rev-vdW-DF2": 1.93, "PBE0-D3(BJ)": 1.96}}, "barrier_eV": {"r²SCAN+rVV10": 2.18, "r²SCAN": 2.19, "rev-vdW-DF2": 1.98, "PBE0-D3(BJ)": 2.12}, "r²SCAN+rVV10": {"zero-point_energies_to_add_eV": {"before the top": 0.07, "top": 0.13, "products": 0.14}, "each_step's_start,_saddle_and_end_over_the_path's_start,_at_the_search's_settings,_eV": [[0.0, 1.86, 1.78], [1.78, 2.19, 2.14]], "bare_film": {"M's_neighbours_Å": "O 1.62, O 1.66, N 1.76, C 1.87", "X's_neighbours_Å": "Si 1.64, Si 1.66", "angles_at_X_from_M_degrees": [120], "distances_Å": {"M–X": 1.66}, "Bader_charges": {"M": 3.07, "X": -1.63}, "gap_at_Γ_eV": {"r²SCAN+rVV10": 4.34, "PBE0-D3(BJ)": 6.04}}, "before the top": {"distances_Å": {"M–X": 1.68, "M–Y": 3.84, "Y–H": 1.31, "X–H": 1.73}, "Bader_charges": {"M": 3.07, "X": -1.62, "Y": -0.4, "H": 0.38}, "Y's_neighbours_Å": "H 1.31", "gap_at_Γ_eV": {"r²SCAN+rVV10": 4.33, "PBE0-D3(BJ)": 6.02}}, "top": {"distances_Å": {"M–X": 2.75, "M–Y": 2.08, "Y–H": 2.9, "X–H": 0.97}, "Bader_charges": {"M": 2.98, "X": -1.45, "Y": -0.76, "H": 0.64}, "gap_at_Γ_eV": {"r²SCAN+rVV10": 4.48, "PBE0-D3(BJ)": 6.21}}, "products": {"distances_Å": {"M–X": 3.03, "M–Y": 2.09, "Y–H": 2.54, "X–H": 0.96}, "Bader_charges": {"M": 3.0, "X": -1.45, "Y": -0.77, "H": 0.64}, "Y's_neighbours_Å": "Si 2.09", "gap_at_Γ_eV": {"r²SCAN+rVV10": 4.43, "PBE0-D3(BJ)": 6.16}}, "atoms_about_M_at_the_top_Å": "Si(M) 0.00 0.00 0.00; O 0.29 -1.39 -0.82; N 1.07 0.97 -1.01; C -1.78 -0.35 0.47; Cl(Y) 0.39 0.73 1.91; H -1.94 -1.42 0.30; H -1.88 -0.13 1.53; O(X) 1.19 -2.03 1.42; Si 2.20 0.05 -2.01; Si 0.34 -2.93 -1.30; Si 2.52 -2.09 0.43; H(H) 1.40 -1.95 2.36; H -1.36 -0.88 3.44; H 2.63 0.60 2.77; C 3.17 1.38 2.24; C 2.04 -3.53 -0.74; O 1.23 3.59 1.99; O 3.69 -2.10 1.61; H 2.98 -1.82 3.78; H 1.81 -2.99 4.37; O 2.58 -4.59 2.03; C 2.89 -2.76 4.34", "rates": {"25 °C": {"log10_prefactor_per_s": 11.4, "log10_rate_once_there_per_s": -25.4, "log10_rate_at_1_bar_per_s": -31.8, "its_range_over_the_methods": [-37.1, -30.2], "free_energy_of_reaction_eV": 2.59}, "400 °C": {"log10_prefactor_per_s": 12.0, "log10_rate_once_there_per_s": -4.3, "log10_rate_at_1_bar_per_s": -11.3, "its_range_over_the_methods": [-13.6, -10.5], "free_energy_of_reaction_eV": 3.15}, "900 °C": {"log10_prefactor_per_s": 12.2, "log10_rate_once_there_per_s": 2.9, "log10_rate_at_1_bar_per_s": -4.1, "its_range_over_the_methods": [-5.5, -3.7], "free_energy_of_reaction_eV": 3.87}}}}, {"cell": 3, "atoms_M_and_X": [5, 77], "chosen_for": "a low top and low products", "outcome": "The path has one saddle. The barrier counts from another minimum of the molecule's, which lies 0.05 eV under the path's start.", "over_the_free_gas_and_the_bare_film_eV": {"before the top": {"r²SCAN+rVV10": -0.54, "r²SCAN": -0.28, "rev-vdW-DF2": -0.54, "PBE0-D3(BJ)": -0.55}, "top": {"r²SCAN+rVV10": 0.35, "r²SCAN": 0.65, "rev-vdW-DF2": 0.38, "PBE0-D3(BJ)": 0.41}, "products": {"r²SCAN+rVV10": -0.39, "r²SCAN": -0.09, "rev-vdW-DF2": -0.31, "PBE0-D3(BJ)": -0.35}}, "barrier_eV": {"r²SCAN+rVV10": 0.89, "r²SCAN": 0.93, "rev-vdW-DF2": 0.92, "PBE0-D3(BJ)": 0.97}, "r²SCAN+rVV10": {"zero-point_energies_to_add_eV": {"before the top": 0.05, "top": 0.07, "products": 0.14}, "top's_imaginary_wavenumber_with_the_rest_of_the_film_held_per_cm": 60, "bare_film": {"M's_neighbours_Å": "O 1.61, O 1.62, O 1.63, O 1.63", "X's_neighbours_Å": "Si 1.63, Si 1.64", "angles_at_X_from_M_degrees": [144], "distances_Å": {"M–X": 1.63}, "Bader_charges": {"M": 3.26, "X": -1.63}, "gap_at_Γ_eV": {"r²SCAN+rVV10": 4.68, "PBE0-D3(BJ)": 6.46}}, "before the top": {"distances_Å": {"M–X": 1.63, "M–Y": 4.32, "Y–H": 1.3, "X–H": 5.39}, "Bader_charges": {"M": 3.26, "X": -1.63, "Y": -0.36, "H": 0.35}, "Y's_neighbours_Å": "H 1.30", "gap_at_Γ_eV": {"r²SCAN+rVV10": 4.67, "PBE0-D3(BJ)": 6.46}}, "top": {"distances_Å": {"M–X": 1.79, "M–Y": 2.66, "Y–H": 1.78, "X–H": 1.07}, "Bader_charges": {"M": 3.22, "X": -1.54, "Y": -0.7, "H": 0.61}, "gap_at_Γ_eV": {"r²SCAN+rVV10": 4.68, "PBE0-D3(BJ)": 6.46}}, "products": {"distances_Å": {"M–X": 2.94, "M–Y": 2.06, "Y–H": 2.75, "X–H": 0.97}, "Bader_charges": {"M": 3.19, "X": -1.47, "Y": -0.77, "H": 0.65}, "Y's_neighbours_Å": "Si 2.06", "gap_at_Γ_eV": {"r²SCAN+rVV10": 4.66, "PBE0-D3(BJ)": 6.45}}, "atoms_about_M_at_the_top_Å": "Si(M) 0.00 0.00 0.00; O 1.20 0.45 -0.97; O -0.61 1.19 0.90; O 0.58 -1.00 1.14; O(X) -0.69 -1.40 -0.88; H(H) -1.11 -0.81 -1.66; Cl(Y) -1.50 0.89 -2.01; Si 1.99 -1.75 1.33; Si -1.71 -2.78 -0.60; O 0.95 -0.87 -3.30; O -3.07 -1.86 -0.48; O -1.51 -3.48 0.87; H -4.10 1.04 -1.23; H -4.12 0.62 -2.90", "rates": {"25 °C": {"log10_prefactor_per_s": 11.3, "log10_rate_once_there_per_s": -3.8, "log10_rate_at_1_bar_per_s": -3.8, "its_range_over_the_methods": [-6.9, -3.8], "free_energy_of_reaction_eV": 0.19}, "400 °C": {"log10_prefactor_per_s": 11.3, "log10_rate_once_there_per_s": 4.6, "log10_rate_at_1_bar_per_s": 1.9, "its_range_over_the_methods": [-0.3, 1.9], "free_energy_of_reaction_eV": 0.76}, "900 °C": {"log10_prefactor_per_s": 11.3, "log10_rate_once_there_per_s": 7.4, "log10_rate_at_1_bar_per_s": 3.3, "its_range_over_the_methods": [2.1, 3.3], "free_energy_of_reaction_eV": 1.5}}}}, {"cell": 3, "atoms_M_and_X": [16, 64], "chosen_for": "a low top", "outcome": "The path has one saddle. The barrier counts from another minimum of the molecule's, which lies 0.14 eV under the path's start. With the rest of the film held, the reacting atoms have no unstable vibration at the top, so their softest stands in for it, and any rate is rougher. M and X stay bonded in the products.", "over_the_free_gas_and_the_bare_film_eV": {"before the top": {"r²SCAN+rVV10": -0.43, "r²SCAN": -0.13, "rev-vdW-DF2": -0.34, "PBE0-D3(BJ)": -0.45}, "top": {"r²SCAN+rVV10": 0.51, "r²SCAN": 0.82, "rev-vdW-DF2": 0.58, "PBE0-D3(BJ)": 0.46}, "products": {"r²SCAN+rVV10": 0.11, "r²SCAN": 0.43, "rev-vdW-DF2": 0.24, "PBE0-D3(BJ)": 0.03}}, "barrier_eV": {"r²SCAN+rVV10": 0.94, "r²SCAN": 0.94, "rev-vdW-DF2": 0.92, "PBE0-D3(BJ)": 0.91}, "r²SCAN+rVV10": {"zero-point_energies_to_add_eV": {"before the top": 0.05, "top": 0.13, "products": 0.16}, "bare_film": {"M's_neighbours_Å": "O 1.61, O 1.62, O 1.63, N 1.68", "X's_neighbours_Å": "Si 1.62, Si 1.67", "angles_at_X_from_M_degrees": [111], "distances_Å": {"M–X": 1.62}, "Bader_charges": {"M": 3.22, "X": -1.63}, "gap_at_Γ_eV": {"r²SCAN+rVV10": 4.68, "PBE0-D3(BJ)": 6.46}}, "before the top": {"distances_Å": {"M–X": 1.61, "M–Y": 3.44, "Y–H": 1.39, "X–H": 4.35}, "Bader_charges": {"M": 3.22, "X": -1.63, "Y": -0.53, "H": 0.48}, "Y's_neighbours_Å": "H 1.39", "gap_at_Γ_eV": {"r²SCAN+rVV10": 4.77, "PBE0-D3(BJ)": 6.55}}, "top": {"distances_Å": {"M–X": 1.83, "M–Y": 2.22, "Y–H": 2.07, "X–H": 0.98}, "Bader_charges": {"M": 3.17, "X": -1.52, "Y": -0.75, "H": 0.67}, "gap_at_Γ_eV": {"r²SCAN+rVV10": 4.67, "PBE0-D3(BJ)": 6.43}}, "products": {"distances_Å": {"M–X": 1.83, "M–Y": 2.13, "Y–H": 2.46, "X–H": 0.98}, "Bader_charges": {"M": 3.18, "X": -1.5, "Y": -0.76, "H": 0.64}, "Y's_neighbours_Å": "Si 2.13", "gap_at_Γ_eV": {"r²SCAN+rVV10": 4.73, "PBE0-D3(BJ)": 6.5}}, "atoms_about_M_at_the_top_Å": "Si(M) 0.00 0.00 0.00; O -0.94 1.33 0.16; O -0.23 -1.11 1.26; N -0.82 -0.85 -1.21; O(X) 1.16 0.88 1.11; Cl(Y) 1.52 0.74 -1.44; H -0.90 -0.35 -2.09; H(H) 1.81 1.32 0.53; Si -1.26 -2.39 1.27; Si 0.52 1.77 2.43; H 2.37 -1.26 1.52; N -0.91 1.12 3.06; C 3.40 -0.90 1.72; H 0.75 3.72 0.96; O 1.69 1.24 3.43; C 0.24 3.54 1.92; H 2.41 -1.34 -3.27; H 2.30 0.31 -3.83; Si 3.13 0.41 3.20", "rates": {"25 °C": {"log10_prefactor_per_s": 10.8, "log10_rate_once_there_per_s": -5.1, "log10_rate_at_1_bar_per_s": -5.9, "its_range_over_the_methods": [-11.0, -5.1], "free_energy_of_reaction_eV": 0.71}, "400 °C": {"log10_prefactor_per_s": 11.7, "log10_rate_once_there_per_s": 4.7, "log10_rate_at_1_bar_per_s": 0.0, "its_range_over_the_methods": [-2.2, 0.4], "free_energy_of_reaction_eV": 1.3}, "900 °C": {"log10_prefactor_per_s": 12.0, "log10_rate_once_there_per_s": 8.0, "log10_rate_at_1_bar_per_s": 2.2, "its_range_over_the_methods": [0.9, 2.4], "free_energy_of_reaction_eV": 2.06}}}}], "run_times": ["r²SCAN+rVV10 relaxation of the film alone, in VASP, 3 runs (122 atoms): 182 to 243 s each on 16 vCPUs (AMD EPYC, Intel Xeon).", "a search for the reaction's paths with the learned potential PET-MAD and D3(BJ), 3 runs (124 atoms): 7,538 to 8,050 s each on 8 vCPUs (AMD EPYC, Intel Xeon).", "r²SCAN+rVV10 search for the saddle and its two sides, in VASP, with the learned potential PET-MAD choosing the steps, 6 runs (124 atoms): 1,865 to 11,347 s each on 16 vCPUs (AMD EPYC, Intel Xeon).", "r²SCAN+rVV10 relaxation of the products, in VASP, with the learned potential PET-MAD choosing the steps, 6 runs (124 atoms): 246 to 743 s each on 16 vCPUs (AMD EPYC).", "single points in r²SCAN+rVV10, then rev-vdW-DF2, then r²SCAN, then PBE0-D3(BJ), in VASP, 19 runs (2 to 124 atoms): 176 to 1,949 s each on 16 vCPUs (AMD EPYC, Intel Xeon).", "r²SCAN+rVV10 vibrations of the reacting atoms, by finite differences, in VASP, 20 runs (122 to 124 atoms): 475 to 3,384 s each on 16 vCPUs (AMD EPYC, Intel Xeon).", "r²SCAN+rVV10 single points with no spin, opposed spins and as a triplet, in VASP, 10 runs (124 atoms): 455 to 1,217 s each on 16 vCPUs (AMD EPYC, Intel Xeon).", "r²SCAN+rVV10 relaxation of the film once the gas is taken out, in VASP, with the learned potential PET-MAD choosing the steps, 5 runs (122 atoms): 242 to 347 s each on 16 vCPUs (AMD EPYC, Intel Xeon).", "r²SCAN+rVV10 relaxation and vibrations of the free gas, in VASP (2 atoms): 303 s on 16 vCPUs (Intel Xeon)."]}